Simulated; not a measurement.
{"formula": "Zr3TiO8", "space_group": "I-42m", "property": "large polarons", "method": {"name": "r²SCAN, by Fröhlich's model and Feynman's solution of it, from the band masses, the Born charges and the vibrations at Γ", "program": "dft", "known_error": "In our tests on six simple semiconductors and halides, the electrons' coupling lay within 20% of the value that follows from measurements in five (listed by Devreese, arXiv:cond-mat/0004497) and was half of it in CuCl (whose measured phonon we took from memory), and holes, edges of d or f bands and compounds of Pb, Bi or Po weren't tested."}, "notes": ["Masses are in electron masses, at the polar phonons' energy from each band edge, and α is the Fröhlich coupling. The model leaves out short-range forces, which can trap a carrier whatever its α.", "Here k is in the reciprocal vectors of the cell that is given.", "The remaining notes are on the crystal's structure and ground state.", "In a wide-gap oxide of Ti, V, Nb, Ta, Mo or W, the gap in r²SCAN is typically 0 to 15% below the measured edge of absorption, by our tests."], "caution": "Some of these results are doubtful; see the notes after them.", "structure": {"cell": {"a": 5.041, "c": 10.462}, "sites": [["Zr", "2a", 0, 0, 0], ["Zr", "4d", 0, 0.5, 0.25], ["Ti", "2b", 0, 0, 0.5], ["O", "8i", 0.2073, 0.2073, 0.1572], ["O", "8i", 0.2222, 0.2222, 0.4085]], "relaxed_in": "r²SCAN", "starting_structure": "a calculated one from the Materials Project"}, "values": {"electron_frohlich_coupling": 4.72, "electron_polaron_binding_meV": 353, "electron_polaron_mass_m_e": null, "hole_frohlich_coupling": 3.32, "hole_polaron_binding_meV": 241, "hole_polaron_mass_m_e": 4.9, "mean_longitudinal_polar_phonon_meV": 69}, "ground_state": {"method": "r²SCAN", "program": "dft", "energy_above_hull_meV_per_atom": 22, "magnetic_order": "none"}, "notes_on_the_results": {"notes": ["ε∞ is 5.25 and ε₀ is 38.4, and 1/ε∞ − 1/ε₀, as a mean over directions, is 0.163. The longitudinal polar modes that screen most lie between 23 and 99 meV. One mean stands for them only roughly.", "Electrons, at the zone-boundary point k = (0.5, 0.5, 0): the conductivity mass is 3.2, and α uses ⟨√m⟩² = 4.0. Summed over the polar modes, α is 4.72, and with a mean phonon of 70 meV the length √(ħ/2mω) is 3.7 Å. The polaron is bound by 353 meV, and its mass is 20. With the band's anisotropy, the coupling adds to the polaron's mass, to first order, as α = 6.37 would in a round band. By direction and band, the masses run from about 1.9 to 55 or more, so one mass stands for them only roughly. The polaron's mass counts as no value, since at so strong a coupling it rises steeply with any error in α, and the carrier may trap itself. Another valley at Γ, 0.07 eV further from the gap, is left out.", "Holes, at the zone-boundary point k = (0, 0, 1): the conductivity mass is 2.4, and α uses ⟨√m⟩² = 2.0, over 2 bands. Summed over the polar modes, α is 3.32, and with a mean phonon of 69 meV the length √(ħ/2mω) is 5.3 Å. The polaron is bound by 241 meV, and its mass is 4.9. The bands' mixing, which is left out, would make the polaron heavier. So heavy a carrier, with so short a length, may really be a small polaron, which this model doesn't describe. Another valley at a point near k = (0.58, 0, 0), 0.05 eV further from the gap, is left out.", "Each band within 0.12 eV of an edge is calculated out to 0.4 Å⁻¹ from it, and interpolated smoothly between the calculated directions. The conductivity mass is from the carriers' mean squared speed in those bands, by Boltzmann's weights. Their kT is set to two fifths of the phonons' energy, so that a parabolic band's current would be carried at that energy.", "For the coupling and the range of masses, a band is taken as a parabola in each direction, which understates α and the polaron's mass where it flattens further out. Where it doesn't reach the phonons' energy, the parabola is fitted where it comes nearest to that, and is rough. In the coupling, a split-off band counts by its Boltzmann factor at 300 K, or is left out if it's over 0.04 eV away and flat in some direction. A polaron's mass is the conductivity mass times the factor that Feynman's whole solution gives for the ellipsoid that best fits its band.", "In this method a strain lowers the structure's energy, so it is mechanically unstable, and these values are for it undistorted."]}, "run_times": {"this_property": ["r²SCAN DFPT Γ-point phonons, permittivity and Born charges with their ground state (12 atoms, 75 k-points, further k-points of its own for the field's response): 16 s on 16 vCPUs (Intel Xeon).", "r²SCAN single point with band energies, 14 runs (12 atoms, 75 k-points): from 6 s (bands at 5 k-points) to 54 s (bands at 10 k-points) on 4 vCPUs, summing to 3.0 min.", "Together these used 16 vCPU-minutes."]}}